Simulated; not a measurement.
{"material": "amorphous Hf₅₄Lu₄₆ oxynitride with 29% N", "family": "amorphous high-κ oxides", "design": {"base": "Hf", "second": "Lu", "second_percent": 46, "third": null, "third_percent": 0, "fourth": null, "fourth_percent": 0, "nitrogen": 29}, "nominal_atomic_percent": {"Hf": 21.21, "Lu": 18.07, "N": 17.61, "O": 43.11}, "method": "One cell of this glass, which learned potentials quenched from the melt and DFT then relaxed. One cell's values scatter about the glass's. Springs kept the hot anions from pairing. So fast a quench leaves more disorder than a real glass has, and the composition may really crystallise or unmix. VASP then calculated the cells in r²SCAN+rVV10 at one k-point, without spin. A cell counts as relaxed if no force is over 0.15 eV/Å. A learned potential proposes how the ions follow a strain or a field, and directions in which it slides are pinned. That can leave one cell's modulus a fifth too high. The moduli are Voigt's averages, an upper bound. Neighbours are counted within 1.32 times the cation's usual distance to its three nearest anions, and their means are over the cations. The mean bond length averages each kind of bond's median. The formation energy is from the elements' crystals and molecules, whose runs had their own cutoff and k-meshes, with no correction. The electrons' responses are plain r²SCAN's. The spectrum is of independent electrons on a finer mesh, with the empty bands raised by HSE06's shift. Tauc's line is fitted where α is 30,000 to 200,000 per cm, and no gap is given where it ends well below the cells' lowest transitions. The index is at 633 nm, from ε∞ in a finite field, with that spectrum's dispersion.", "check_against_measurements": {"summary": "Against measurements on dense films and bulk glasses of oxides and oxynitrides, this method's mean error, and its root-mean-square error in a change, were: density 1% low and 5% (45 cases); Young's modulus 18% low and 21% (29 cases); index 1% high and 3% (34 cases); dielectric constant κ 3% low and 37% (76 cases); Tauc gap 13% low and 23% (31 cases, and 1 with no value). Over amorphous materials of all sorts, they were 1% high and 2% for 50 bond lengths, and 1% high and 13% for 53 coordination numbers. No formation energy or thermal conductivity was compared.", "properties": {"density": {"bar": "met", "least_change_taken_as_resolved": "12%"}, "Young's modulus": {"bar": "missed, with an error in a change of 21% (23% among films), against a bar of 11% and 64% for predicting no change", "least_change_taken_as_resolved": "26%"}, "refractive index": {"bar": "missed, with an error in a change of 4.1% among films, against a bar of 3.5% and 19% for predicting no change", "least_change_taken_as_resolved": "7%"}, "dielectric constant κ": {"bar": "missed, with an error in a change of 37% (45% among films), against a bar of 15% and 90% for predicting no change", "least_change_taken_as_resolved": "57%"}, "Tauc gap": {"bar": "missed, with an error in a change of 23%, against a bar of 9% and 39% for predicting no change", "least_change_taken_as_resolved": "26%"}, "mean bond length": {"bar": "missed, with an error in a change of 2.7% among films, against a bar of 2% and 22% for predicting no change", "least_change_taken_as_resolved": "4%"}, "mean coordination number": {"bar": "missed, with an error in a change of 13% (15% among films), against a bar of 10% and 69% for predicting no change", "least_change_taken_as_resolved": "17%"}}}, "atoms_in_the_cell": {"Hf": 21, "Lu": 18, "N": 18, "O": 42}, "density_g_per_cm3": 9.524, "youngs_modulus_gpa": 130.292, "mean_coordination": 5.821, "mean_bond_length_angstrom": 2.186, "formation_energy_ev_per_atom": -3.086, "bulk_modulus_gpa": 134.156, "shear_modulus_gpa": 48.684, "failures": [], "structure_from_the_learned_potential": {"cubic_cell_side_angstrom": 11.104, "positions_angstrom": {"Hf": [[2.489, 4.098, 8.968], [7.116, 10.642, 7.111], [0.545, 7.778, 2.215], [9.006, 10.827, 10.242], [5.228, 5.725, 9.341], [0.269, 9.555, 4.803], [1.189, 3.703, 5.864], [8.294, 8.553, 4.486], [7.583, 8.165, 9.427], [7.152, 2.749, 2.867], [9.824, 10.868, 2.457], [8.184, 5.683, 7.184], [5.01, 9.687, 9.957], [2.854, 9.83, 2.126], [4.6, 3.977, 1.594], [4.209, 1.545, 7.562], [7.128, 2.849, 6.468], [1.437, 1.993, 3.1], [9.748, 2.087, 4.726], [2.997, 6.694, 3.764], [6.372, 2.161, 9.903]], "Lu": [[0.841, 9.66, 10.596], [5.677, 7.757, 6.465], [9.777, 1.714, 7.968], [6.945, 5.504, 4.101], [6.33, 10.837, 1.572], [4.317, 1.519, 4.264], [10.406, 8.991, 7.874], [7.885, 4.583, 0.176], [2.881, 6.619, 0.143], [4.29, 4.587, 5.909], [10.625, 4.626, 2.25], [10.776, 2.383, 10.841], [3.173, 1.445, 10.865], [10.693, 6.342, 10.02], [8.737, 8.104, 1.258], [1.973, 6.856, 7.302], [2.807, 9.881, 7.136], [5.693, 7.578, 1.289]], "N": [[5.435, 3.902, 3.448], [4.757, 9.447, 1.718], [6.33, 3.053, 0.852], [5.943, 9.325, 8.244], [2.02, 8.526, 3.676], [8.375, 1.605, 9.811], [0.06, 0.436, 3.906], [8.014, 6.833, 5.545], [8.001, 3.293, 4.72], [1.939, 8.372, 0.876], [1.011, 8.895, 6.544], [7.089, 9.481, 10.962], [3.812, 5.495, 7.972], [10.712, 10.976, 9.096], [4.71, 7.584, 10.319], [6.223, 1.269, 7.888], [10.156, 8.509, 3.503], [0.002, 3.483, 4.115]], "O": [[7.423, 6.671, 11.039], [4.062, 4.794, 10.767], [1.408, 5.941, 2.621], [2.792, 0.423, 3.253], [9.915, 4.328, 10.786], [6.636, 4.186, 9.459], [3.731, 0.282, 6.045], [11.094, 2.188, 6.425], [8.05, 9.889, 2.629], [8.387, 4.507, 2.287], [10.31, 6.587, 1.137], [2.598, 2.905, 4.499], [9.49, 8.438, 10.229], [8.503, 1.115, 6.387], [1.541, 2.485, 9.856], [8.425, 9.83, 8.37], [3.462, 10.89, 8.957], [8.717, 3.716, 7.483], [4.207, 2.619, 9.32], [4.877, 6.496, 4.757], [9.387, 6.851, 8.291], [2.032, 11.036, 0.636], [4.129, 6.174, 1.998], [1.498, 5.416, 10.198], [2.312, 5.613, 5.353], [0.936, 7.941, 9.122], [0.493, 2.872, 1.553], [5.104, 2.586, 5.987], [9.507, 9.567, 5.842], [8.819, 1.473, 2.961], [2.779, 3.043, 7.111], [6.699, 6.71, 8.183], [3.661, 8.083, 6.806], [10.567, 9.412, 1.148], [5.302, 0.561, 10.844], [6.401, 4.802, 6.412], [9.944, 0.664, 0.695], [6.066, 1.053, 3.214], [7.3, 7.32, 2.825], [3.225, 2.565, 1.667], [6.678, 9.486, 5.498], [0.973, 4.855, 7.605]]}}, "structure_relaxed_by_dft": {"cubic_cell_side_angstrom": 11.089, "positions_angstrom": {"Hf": [[2.482, 4.087, 8.938], [7.098, 10.626, 7.065], [0.549, 7.726, 2.261], [8.886, 10.857, 10.164], [5.212, 5.717, 9.308], [0.259, 9.535, 4.827], [1.209, 3.714, 5.823], [8.296, 8.539, 4.488], [7.593, 8.127, 9.409], [7.14, 2.754, 2.851], [9.803, 10.868, 2.463], [8.153, 5.68, 7.196], [5.04, 9.689, 9.928], [2.833, 9.812, 2.159], [4.553, 3.991, 1.602], [4.203, 1.546, 7.557], [7.131, 2.845, 6.485], [1.461, 1.977, 3.081], [9.744, 2.081, 4.694], [3.012, 6.676, 3.753], [6.347, 2.191, 9.906]], "Lu": [[0.713, 9.683, 10.658], [5.667, 7.744, 6.428], [9.806, 1.756, 7.936], [6.989, 5.477, 4.08], [6.307, 10.8, 1.608], [4.33, 1.536, 4.251], [10.39, 9.02, 7.888], [7.894, 4.568, 0.145], [2.871, 6.674, 0.076], [4.298, 4.564, 5.827], [10.621, 4.586, 2.181], [10.757, 2.296, 10.797], [3.147, 1.402, 10.836], [10.677, 6.333, 10.017], [8.742, 8.089, 1.278], [1.948, 6.838, 7.279], [2.83, 9.855, 7.174], [5.686, 7.554, 1.303]], "N": [[5.385, 3.888, 3.469], [4.741, 9.407, 1.796], [6.283, 3.115, 0.853], [5.921, 9.309, 8.198], [2.016, 8.494, 3.688], [8.372, 1.707, 9.845], [0.047, 0.433, 3.904], [8.013, 6.818, 5.549], [7.987, 3.276, 4.705], [1.922, 8.38, 0.887], [1.016, 8.886, 6.556], [7.085, 9.5, 10.935], [3.798, 5.48, 7.943], [10.648, 11.022, 9.06], [4.756, 7.596, 10.281], [6.225, 1.264, 7.903], [10.162, 8.4, 3.588], [0.014, 3.468, 4.077]], "O": [[7.468, 6.672, 11.006], [4.04, 4.794, 10.729], [1.425, 5.888, 2.621], [2.782, 0.397, 3.308], [9.954, 4.292, 10.814], [6.642, 4.197, 9.402], [3.763, 0.259, 6.056], [0.01, 2.188, 6.371], [8.057, 9.866, 2.654], [8.357, 4.523, 2.279], [10.315, 6.569, 1.123], [2.616, 2.919, 4.479], [9.53, 8.534, 10.249], [8.492, 1.134, 6.379], [1.533, 2.466, 9.8], [8.373, 9.809, 8.353], [3.479, 10.921, 8.993], [8.736, 3.734, 7.468], [4.206, 2.624, 9.308], [4.884, 6.482, 4.713], [9.288, 6.898, 8.352], [1.943, 11.069, 0.709], [4.109, 6.17, 1.965], [1.494, 5.408, 10.154], [2.299, 5.603, 5.33], [0.945, 7.935, 9.13], [0.484, 2.782, 1.528], [5.123, 2.567, 5.995], [9.476, 9.593, 5.85], [8.831, 1.523, 2.86], [2.775, 3.034, 7.086], [6.668, 6.718, 8.162], [3.637, 8.043, 6.743], [10.588, 9.326, 1.311], [5.302, 0.582, 10.875], [6.404, 4.794, 6.414], [9.975, 0.5, 0.625], [6.098, 1.052, 3.224], [7.294, 7.315, 2.821], [3.232, 2.522, 1.683], [6.654, 9.468, 5.464], [0.942, 4.844, 7.574]]}}, "run_times": ["melt and quench on the learned potential PET-MAD-S 1.6 (with VASP's single points, to correct its pressure), 6 runs (99 to 102 atoms): 9,122 to 17,584 s each on 4 vCPUs (AMD EPYC).", "r²SCAN+rVV10 relaxation in VASP, 6 runs (99 to 102 atoms): 1,783 to 10,842 s each on 16 vCPUs (AMD EPYC, Intel Xeon).", "r²SCAN response to a field in VASP, 4 runs (99 to 102 atoms): 2,737 to 7,657 s each on 16 vCPUs (AMD EPYC, Intel Xeon).", "r²SCAN response to a field in VASP (again, by damped steps, as the Born charges had missed their sum rule) (102 atoms): 7,615 s on 16 vCPUs (AMD EPYC).", "r²SCAN+rVV10 force constants in VASP, 4 runs (99 to 102 atoms): 1,400 to 1,557 s each on 16 vCPUs (AMD EPYC, Intel Xeon).", "r²SCAN+rVV10 elastic constants in VASP, 6 runs (99 to 102 atoms): 1,861 to 2,772 s each on 16 vCPUs (AMD EPYC).", "HSE06 levels in VASP, 4 runs (99 to 102 atoms): 409 to 1,090 s each on 16 vCPUs (AMD EPYC, Intel Xeon).", "r²SCAN optical spectrum in VASP, 4 runs (99 to 102 atoms): 1,203 to 2,197 s each on 16 vCPUs (AMD EPYC)."]}